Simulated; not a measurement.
{"material": "A free film of zinc blende (F-43m) GaN with (110) faces, 8 layers of cations thick, at its crystal's own lattice, bare", "series": ["A free film of zinc blende (F-43m) GaN with (110) faces, at its crystal's own lattice, bare. What changes is the thickness.", "A free film of a compound in the phase zinc blende (F-43m) with (110) faces, 8 layers of cations thick, at its crystal's own lattice, bare. What changes is the compound."], "method": "Plane-wave PAW DFT in VASP 6.6.1, with static nuclei and a 600 eV cutoff, on a neutral periodic film of Ga8N8 with 14 Å of vacuum and a dipole correction. It was cut from the crystal's r²SCAN+rVV10 structure (indexed on a cell of 4.501, 4.501 and 4.501 Å at 90.0°, 90.0° and 90.0°), with a face of 3.183 × 4.501 Å at 90.0°. Energies are on a 5×2 k-mesh that is shifted off Γ. Levels are on a 6×4 one with Γ, which can miss a band's edge, and so are HSE06's energies, as differences from r²SCAN+rVV10's. One-shot HSE06 is HSE06's energy and levels on r²SCAN+rVV10's orbitals, without self-consistency. There is no vibrational energy, substrate or electrode. The learned potential PET-MAD, with an electrostatic term of ours, relaxed 134 arrangements of a face on 1 cut between the layers of cations, with the inside held, and then 10 whole films. With its steps, r²SCAN+rVV10 relaxed 1 structure. No larger cell was searched, and no other phase unless the film fell into it. Every atom was free, with no symmetry. The other functionals' values are single points on that structure and on its crystal's. By our own marks, a film keeps its phase if at most a twentieth of its middle layers' bonds break, as few are new, and as vectors they lie within 0.35 Å of the crystal's on average. A bond that moves by over 1.2 Å counts as broken.", "known_errors": ["r²SCAN+rVV10's bare surface energies, as means over Wulff shapes, against 17 measured on oxides, nearly all by calorimetry on powders: 28% off on average (our mark is 25%), and 7 are too large in size; the changes between them are 79% off (mark 50%), and 37 of 49 go the right way. This missed our marks. The measurements disagree too: monoclinic ZrO2 has 3.45 J/m² by its heat of solution (Radha et al., 2009), and 1.93 by that of adsorbing water (Drazin and Castro, 2015).", "r²SCAN+rVV10's shifts of the outer atoms, against 18 from diffraction on TiO2, Al2O3, MgO and ZnO: 64% off on average (our mark is 40%), and 12 are too large in size; 16 of 18 have the right sign. This missed our marks.", "The crystals' ionisation energies in HSE06, one-shot or self-consistent, against 9 from photoemission on oxides and GaN: 7% off on average (our mark is 10%), and 3 are too large in size; the changes between them are 71% off (mark 50%), and 24 of 27 go the right way. This missed our marks.", "A search with twice the effort, from another seed, found a lower form, by over 0.02 J/m², in 0 of 40 bare films that keep their phase. The largest gain was 0.00 J/m², or 0% of their mean surface energy.", "The records give the forms so found, but a film with no such start may have missed as much.", "In PBEsol, Quantum ESPRESSO's energies for each area differ from VASP's by 1.1% on average, in 82 of our bare films.", "On average over the 22 of our bare GaN films that had both, one-shot HSE06 differs from self-consistent HSE06 by 0.2% in the energy for each area, +0.15 eV (+2.4%) in the ionisation energy and -0.00 eV (-0.1%) in the gap."], "thickness_at_the_crystal's_density_nm": 1.27, "r²SCAN+rVV10_phase": "Of the 24 bonds that its middle has as cut, it has broken 0, and it has made 0 new. As vectors they lie 0.05 Å from the crystal's. The coordination there is 4.0. So it keeps its phase.", "energies": {"about": "The film's energy over that of its crystal, for the area of its two faces, so it's their mean.", "surface_energy_J_per_m2": {"r²SCAN+rVV10": 2.257, "r²SCAN": 2.029, "PBEsol": 1.937, "LDA": 2.122, "one-shot HSE06": 1.937, "HSE06": 1.931, "spread_as_percent_of_the_main_value": 14}, "the_compound's_usual_phase": "wurtzite (P6₃mc)", "the_film's_energy_over_that_phase's_crystal_meV_per_cation": {"r²SCAN+rVV10": 518.1, "r²SCAN": 467.3, "PBEsol": 444.8, "LDA": 485.6, "one-shot HSE06": 450.8, "HSE06": 449.7}, "its_own_crystal's_part_of_that_meV_per_cation": {"r²SCAN+rVV10": 13.6, "r²SCAN": 13.8, "PBEsol": 11.9, "LDA": 11.4, "one-shot HSE06": 17.9, "HSE06": 18.1}}, "r²SCAN+rVV10_stress": {"about": "The film's stress beyond its crystal's, as the mean of its two faces. It's positive where a face would shrink, and x is along the cell's first axis.", "surface_stress_N_per_m": {"xx": -1.0, "yy": -0.1, "xy": 0.0}}, "levels_eV": {"the_top's_vacuum_over_the_bottom's": {"r²SCAN+rVV10": 0.0, "r²SCAN": 0.0, "PBEsol": 0.0, "LDA": 0.0, "HSE06": 0.0}, "about_the_edges": "Against the vacuum beside each face. The film's own edges are its last filled and first empty levels, wherever in the film they lie. The crystal's edges are those of the bulk, placed by the mean potential at the middle layers' cations, so they leave out surface states and confinement.", "the_film's_own_edges": {"r²SCAN+rVV10": {"top": {"ionisation_energy": 6.01, "electron_affinity": 4.09}, "bottom": {"ionisation_energy": 6.02, "electron_affinity": 4.09}, "gap": 1.93}, "one-shot HSE06": {"top": {"ionisation_energy": 6.59, "electron_affinity": 3.79}, "bottom": {"ionisation_energy": 6.59, "electron_affinity": 3.79}, "gap": 2.8}, "HSE06": {"top": {"ionisation_energy": 6.45, "electron_affinity": 3.64}, "bottom": {"ionisation_energy": 6.46, "electron_affinity": 3.65}, "gap": 2.81}}, "the_crystal's_edges": {"r²SCAN+rVV10": {"top": {"ionisation_energy": 6.16, "electron_affinity": 4.06}, "bottom": {"ionisation_energy": 6.16, "electron_affinity": 4.06}, "gap": 2.1}, "one-shot HSE06": {"top": {"ionisation_energy": 6.71, "electron_affinity": 3.74}, "bottom": {"ionisation_energy": 6.71, "electron_affinity": 3.75}, "gap": 2.96}, "HSE06": {"top": {"ionisation_energy": 6.57, "electron_affinity": 3.57}, "bottom": {"ionisation_energy": 6.57, "electron_affinity": 3.57}, "gap": 3.0}}, "a_triplet's_energy_over_this_state_in_r²SCAN+rVV10": "about 3.2. "}, "r²SCAN+rVV10_structure": {"about": "Coordinations are Hoppe's effective ones, with their weighted bond lengths. An anion's charge is Bader's, with its hydrogens'. A face's anions are those down to 1.2 Å under its outer layer of cations.", "space_group_within_0.05_A": "Pmn2_1", "its_cut_leaves_two_like_faces": true, "the_crystal": {"coordination": 4.0, "bond_A": 1.949, "bader_charge_e": 1.61, "anions": ["1 N on 4 cations at 1.95 Å, -1.61 e"]}, "layers_of_cations_from_the_top": {"coordination": [3.0, 4.0, 4.0, 4.0, 4.0, 4.0, 4.0, 3.0], "bond_A": [1.868, 1.949, 1.954, 1.948, 1.948, 1.954, 1.949, 1.868], "bader_charge_e": [1.52, 1.6, 1.6, 1.61, 1.61, 1.6, 1.6, 1.52]}, "spacings_between_them_A": [1.34, 1.653, 1.568, 1.604, 1.568, 1.653, 1.34], "their_changes_from_the_crystal's_percent": [-15.8, 3.9, -1.5, 0.8, -1.4, 3.9, -15.8], "each_face's_anions_and_any_foreign_ones_inside": {"top": ["1 N on 3 cations at 1.88 Å, -1.52 e"], "bottom": ["1 N on 3 cations at 1.88 Å, -1.52 e"]}, "cell_A": [[3.183, 0.0, 0.0], [0.0, 4.501, 0.0], [0.0, 0.0, 25.2]], "fractional_positions": {"N": "0.0010 0.2426 0.7220; 0.5009 0.7442 0.6581; 0.0008 0.2406 0.5949; 0.5008 0.7423 0.5315; 0.0008 0.2423 0.4685; 0.5009 0.7406 0.4051; 0.0010 0.2442 0.3419; 0.5011 0.7426 0.2780", "Ga": "0.5010 0.4435 0.7128; 0.0009 0.9893 0.6597; 0.5009 0.4909 0.5941; 0.0008 0.9924 0.5318; 0.5008 0.4924 0.4682; 0.0009 0.9908 0.4059; 0.5010 0.4893 0.3403; 0.0011 0.9435 0.2872"}}, "run_times": ["a crystal's r²SCAN+rVV10 relaxation in VASP, with steps from PET-MAD, 2 runs (2 to 4 atoms): 209 to 391 s each on 8 vCPUs (AMD EPYC).", "a search of the faces with the learned potential PET-MAD, 2 runs (16 atoms): 90 to 91 s each on 16 vCPUs (AMD EPYC, Intel Xeon).", "a film's r²SCAN+rVV10 relaxation in VASP, with steps from PET-MAD (16 atoms): 284 s on 16 vCPUs (Intel Xeon).", "a film's single points in VASP, in r²SCAN+rVV10, r²SCAN, PBEsol and the LDA, with Bader's charges by critic2 (16 atoms): 296 s on 16 vCPUs (AMD EPYC).", "a film's r²SCAN+rVV10 single point in VASP, as a triplet (16 atoms): 618 s on 16 vCPUs (AMD EPYC).", "a film's one-shot HSE06 single point in VASP, after one in r²SCAN+rVV10 (16 atoms): 254 s on 16 vCPUs (AMD EPYC).", "a film's HSE06 single point in VASP, after one in r²SCAN+rVV10 (16 atoms): 1,277 s on 32 vCPUs (AMD EPYC).", "a crystal's single points in VASP, in r²SCAN+rVV10, r²SCAN, PBEsol and the LDA, with Bader's charges by critic2, 3 runs (2 to 4 atoms): 138 to 286 s each on 8 vCPUs (AMD EPYC, Intel Xeon).", "a crystal's one-shot HSE06 single point in VASP, after one in r²SCAN+rVV10, 3 runs (2 to 4 atoms): 190 to 320 s each on 8 vCPUs (AMD EPYC, Intel Xeon).", "a crystal's HSE06 single point in VASP, after one in r²SCAN+rVV10, 2 runs (2 atoms): 1,002 to 2,590 s each on 16 vCPUs (AMD EPYC, Intel Xeon).", "a crystal's HSE06 single point in VASP, after one in r²SCAN+rVV10 (4 atoms): 1,666 s on 32 vCPUs (AMD EPYC)."]}